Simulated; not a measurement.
{"formula": "Mg2Au2Al", "space_group": "P4/mbm", "property": "Mössbauer parameters", "of": {"nucleus": "197Au"}, "method": {"name": "r²SCAN", "program": "dft", "known_error": "Those of linear gold(I) were 11 to 38% too small, and those of square-planar gold(III) up to 1.9 mm/s off, most of all where the measured one is near zero."}, "notes": ["Spin–orbit coupling is left out, which can move the gradients at and beside Au. In our tests it moved some heavy elements' by next to nothing, and Bi's in Bi₂Se₃ by over half.", "The line was fitted to shifts from −1.47 to +2.45 mm/s, so one outside that range may be further off."], "values": {"sites": {"Au": {"isomer_shift_mm_per_s": null, "quadrupole_splitting_mm_per_s": 0.8, "Vzz_1e21_V_per_m2": 7.57, "asymmetry": 0.03, "Vzz_axis": "along c"}}}, "structure": {"cell": {"a": 6.92, "c": 3.878}, "sites": [["Mg", "4g", 0.1576, 0.6576, 0], ["Au", "4h", 0.3516, 0.8516, 0.5], ["Al", "2b", 0, 0, 0.5]], "relaxed_in": "r²SCAN", "starting_structure": "a calculated one from the Alexandria database"}, "ground_state": {"method": "r²SCAN", "program": "dft", "energy_above_hull_meV_per_atom": 93, "magnetic_order": "none"}, "notes_on_the_results": {"notes": ["The parameters are for atoms at rest. Velocities are for the γ ray of 77.3 keV. The splitting has the sign of eQVzz, for the ground level's tabulated quadrupole moment Q of +547 mb (Stone, IAEA, INDC(NDS)-0833, 2021).", "At Au the isomer shift comes out as +5.64 mm/s.", "By Löwdin's projections in the DFT code, Au's d orbitals hold 9.75 electrons, and dxy + dx²−y² − (dxz + dyz)/2 − dz² is −0.03, with z along the axis of Vzz. These counts move charge from anions to cations, so they compare only between sites with like neighbours, and to about 0.03 electron. A positive imbalance makes Vzz more positive, but uneven p orbitals, which aren't counted, often outweigh it.", "The isomer shift is against a source in Pt, from the density at the nucleus by a straight line that is fitted to the measured shifts of 12 sites. It misses those by nearly a fifth of their range, so the shift isn't given as a value."]}, "run_times": {"this_property": ["r²SCAN single point with electric field gradients (10 atoms, 2,106 k-points): 88 s on 4 vCPUs (Intel Xeon).", "r²SCAN single point with electric field gradients on a coarser k-mesh as a check (10 atoms, 980 k-points): 54 s on 4 vCPUs (Intel Xeon).", "r²SCAN single point (10 atoms, 450 k-points): 39 s on 4 vCPUs (Intel Xeon).", "Together these used 12 vCPU-minutes."]}}